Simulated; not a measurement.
{"formula": "Li2SbBr6", "space_group": "Pnnm", "property": "electric field gradients and quadrupole couplings", "method": {"name": "r²SCAN+rVV10", "program": "dft", "known_error": "In our tests on 74 crystals, none a known magnet or with a U, 83 quadrupole couplings lay typically 10% from the measured ones, but small ones can be far off, and in four salts with nearly degenerate d orbitals Fe's Mössbauer splittings were mostly 1.6 to 3 times too large."}, "notes": ["The gradients are for atoms at rest. Vzz is the tensor's principal value of largest size. A coupling is the size of eQVzz/h, for the isotope's tabulated quadrupole moment Q (Stone, IAEA, INDC(NDS)-0833, 2021). A site's number counts its element's sites in the structure's order.", "Spin–orbit coupling is left out, which can move the gradients at and beside Sb. In our tests it moved some heavy elements' by next to nothing, and Bi's in Bi₂Se₃ by over half.", "The gradients are those of the magnetic state, whose order, uneven filling of the orbitals or slight distortion can give a site a gradient or an asymmetry that the structure's symmetry forbids. Where it makes a site's atoms differ, the largest is given. An NQR line leaves out the hyperfine field of that order, which would split it.", "The remaining notes are on the crystal's structure and ground state.", "Without a U, r²SCAN+rVV10 can turn an insulating oxide or halide with moments into a metal.", "r²SCAN+rVV10 can give a metal moments that are too large, or that the real one lacks, and can choose the wrong order."], "caution": "Some of these results are doubtful; see the notes after them.", "values": {"sites": {"Li": {"Vzz_1e21_V_per_m2": -0.03}, "Sb": {"Vzz_1e21_V_per_m2": -1.91, "asymmetry": 0.17, "isotope": "121Sb", "quadrupole_coupling_size_MHz": 25.0, "highest_NQR_line_MHz": 7.46}, "Br1": {"Vzz_1e21_V_per_m2": 37.3, "asymmetry": 0.06, "Vzz_axis": "towards a neighbouring Sb", "isotope": "79Br", "quadrupole_coupling_size_MHz": 278, "highest_NQR_line_MHz": 139}, "Br2": {"Vzz_1e21_V_per_m2": 36.9, "asymmetry": 0.37, "Vzz_axis": "towards a neighbouring Sb", "isotope": "79Br", "quadrupole_coupling_size_MHz": 276, "highest_NQR_line_MHz": 141}}}, "structure": {"cell": {"a": 6.267, "b": 6.746, "c": 11.482}, "sites": [["Li", "4e", 0, 0, 0.1695], ["Sb", "2c", 0, 0.5, 0], ["Br", "4g", 0.244, 0.1727, 0], ["Br", "8h", 0.242, 0.6765, 0.1651]], "relaxed_in": "r²SCAN+rVV10", "starting_structure": "a calculated one from the Alexandria database"}, "ground_state": {"method": "r²SCAN+rVV10", "program": "dft", "energy_above_hull_meV_per_atom": 17, "magnetic_order": "antiferromagnetic", "kind_of_order_is_decided_in_this_method": false}, "notes_on_the_results": {"notes": ["By Löwdin's projections, Br1's p orbital along the axis of Vzz holds 1.55 electrons, and the two across it 1.93 each on average; Br2's p orbital along the axis of Vzz holds 1.57 electrons, and the two across it 1.93 each on average. These counts move charge from anions to cations, so they compare only between sites with like neighbours, and to about 0.03 electron. In our tests such counts followed large changes of a gradient, but not always those of about 10%.", "At Li and Sb, a coarser mesh of k-points may change the gradient by up to a quarter, or by 0.04 × 10²¹ V/m² where it is small.", "At Li the asymmetry comes out as 0.04, and 7Li's coupling and highest NQR line as 0.033 and 0.017 MHz. Only Vzz is given as a value, and it shows only that the gradient is near zero, since in a metal so small a one may be mostly the k-mesh's noise.", "The remaining notes are on the crystal's structure and ground state.", "The magnetic order is undecided, since the lowest states are too close to rank with confidence.", "By the formula's charges, its Sb has a partly filled s shell, so in the real crystal those ions may split into two valences, and have no moments. In our tests the lowest forms of BaBiO₃, SrBiO₃ and BiO₂ had two Bi sites and no moments."]}, "run_times": {"this_property": ["r²SCAN+rVV10 single point with electric field gradients, 2 runs (36 atoms, spin-polarised): 78 s (60 k-points) and 94 s (112 k-points) on 16 vCPUs.", "r²SCAN+rVV10 single point (36 atoms, 128 k-points, spin-polarised): 2.6 min on 16 vCPUs (Intel Xeon).", "Together these used 88 vCPU-minutes."]}}